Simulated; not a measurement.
{"formula": "BaZn(CN2)2", "space_group": "Pbca", "property": "large polarons", "method": {"name": "r²SCAN, by Fröhlich's model and Feynman's solution of it, from the band masses, the Born charges and the vibrations at Γ", "program": "dft", "known_error": "In our tests on six simple semiconductors and halides, the electrons' coupling lay within 20% of the value that follows from measurements in five (listed by Devreese, arXiv:cond-mat/0004497) and was half of it in CuCl (whose measured phonon we took from memory), and holes, edges of d or f bands and compounds of Pb, Bi or Po weren't tested."}, "notes": ["Masses are in electron masses, at the polar phonons' energy from each band edge, and α is the Fröhlich coupling. The model leaves out short-range forces, which can trap a carrier whatever its α.", "Here k is in the reciprocal vectors of the cell that is given.", "The remaining notes are on the crystal's structure and ground state.", "The gap in r²SCAN is typically 20 to 30% too narrow, by our tests."], "values": {"electron_frohlich_coupling": 3.35, "electron_polaron_binding_meV": 148, "electron_polaron_mass_m_e": 2.2, "hole_frohlich_coupling": 5.63, "hole_polaron_binding_meV": null, "hole_polaron_mass_m_e": null, "mean_longitudinal_polar_phonon_meV": 42}, "structure": {"cell": {"a": 6.882, "b": 11.915, "c": 11.934}, "sites": [["Ba", "8c", 0.0385, 0.1599, 0.1283], ["Zn", "8c", 0.2217, 0.5816, 0.8753], ["C", "8c", 0.0209, 0.1122, 0.4245], ["C", "8c", 0.0967, 0.6329, 0.6699], ["N", "8c", 0.0086, 0.5809, 0.5973], ["N", "8c", 0.0917, 0.6523, 0.0068], ["N", "8c", 0.132, 0.0763, 0.3519], ["N", "8c", 0.1861, 0.6841, 0.7428]], "relaxed_in": "r²SCAN", "starting_structure": "a measured one from the Crystallography Open Database"}, "ground_state": {"method": "r²SCAN", "program": "dft", "energy_above_hull_meV_per_atom": 0, "magnetic_order": "none"}, "notes_on_the_results": {"notes": ["ε∞ is 3.39 and ε₀ is 8.22, and 1/ε∞ − 1/ε₀, as a mean over directions, is 0.173. The longitudinal polar modes that screen most lie between 18 and 86 meV. One mean stands for them only roughly.", "Electrons, at Γ: the conductivity mass is 1.0, and α uses ⟨√m⟩² = 1.0. Summed over the polar modes, α is 3.35, and with a mean phonon of 42 meV the length √(ħ/2mω) is 9.4 Å. The polaron is bound by 148 meV, and its mass is 2.2.", "Holes, at the zone-boundary point k = (0.5, 0, 0): the conductivity mass is 3.7, and α uses ⟨√m⟩² = 2.8, over 2 bands. Summed over the polar modes, α is 5.63, and with a mean phonon of 42 meV the length √(ħ/2mω) is 5.7 Å. The polaron is bound by 261 meV, and its mass is 25. With the band's anisotropy, the coupling adds to the polaron's mass, to first order, as α = 6.48 would in a round band. The bands' mixing, which is left out, would make the polaron heavier. By direction and band, the masses run from about 1.3 to 8.4 or more, so one mass stands for them only roughly. The polaron's binding and mass count as no value, since so strongly coupled a carrier may well trap itself and hop, which a large polaron's model doesn't describe.", "Each band within 0.12 eV of an edge is calculated out to 0.4 Å⁻¹ from it, and interpolated smoothly between the calculated directions. The conductivity mass is from the carriers' mean squared speed in those bands, by Boltzmann's weights. Their kT is set to two fifths of the phonons' energy, so that a parabolic band's current would be carried at that energy.", "For the coupling and the range of masses, a band is taken as a parabola in each direction, which understates α and the polaron's mass where it flattens further out. Where it doesn't reach the phonons' energy, the parabola is fitted where it comes nearest to that, and is rough. In the coupling, a split-off band counts by its Boltzmann factor at 300 K, or is left out if it's over 0.04 eV away and flat in some direction. A polaron's mass is the conductivity mass times the factor that Feynman's whole solution gives for the ellipsoid that best fits its band."]}, "run_times": {"this_property": ["r²SCAN DFPT Γ-point phonons, permittivity and Born charges with their ground state (64 atoms, 12 k-points, further k-points of its own for the field's response): 9 s on one H100 GPU.", "r²SCAN single point with band energies, 5 runs (64 atoms, 12 k-points): from 21 s (bands at 13 k-points) to 63 s (bands at 56 k-points) on 16 vCPUs (AMD EPYC), summing to 3.1 min.", "Together these used 50 vCPU-minutes and 9 s of an H100."]}}